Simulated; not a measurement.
{"formula": "Cs2CeNp2Se6", "space_group": "C2/m", "property": "relaxed structure and formation energy", "method": {"name": "r²SCAN+rVV10", "program": "dft", "known_error": "On compounds of Pa to Cm in our tests, with or without rVV10, it missed over 50 measured formation enthalpies by 0.07 to 0.08 eV per atom and 147 volumes by 2.2% on average."}, "notes": ["A learned potential took the relaxation's first steps, and DFT finished it. No distortion of lower symmetry was looked for, except any that an order of spins or orbitals brings, so the crystal may be unstable against one.", "The values with spin–orbit coupling rest on a further run, with no atom moved and the spins started along c. All the others leave it out. With Pa to Cm we haven't tested the coupling's effect on the formation energy against measurement, and it can differ much between functionals and between programs.", "The hull is built from a list of measured and predicted phases of these elements, in the same method. Most of those were relaxed by a learned potential and then loosely by DFT, which in a few left the potential's cell as it was.", "In our tests the cohesive energies of Th to Cm missed by up to 1 eV per atom.", "A label such as Se1 counts that element's sites, in the structure's order.", "The formation energy is relative to bcc Cs, fcc Ce, α-Np and trigonal Se.", "Our list of phases has no other structure of this formula, so none was compared.", "r²SCAN leaves the 4f electron of trivalent Ce at the Fermi level, which can make an insulator a metal. A partly filled 4f shell has several states in r²SCAN, and a calculation can end in one that is up to 0.1 eV per atom above the lowest.", "A partly filled 5f shell has several states in r²SCAN, and a calculation can end in one that is up to 0.1 eV per atom above the lowest, with another gap and another ranking of the magnetic orders.", "The moments on neptunium are the spins alone, without the orbital moment, which opposes the spin and is usually as large or larger. The real moments on neptunium, and their order, may be quite different, or they may vanish.", "Neptunium has no stable isotope, so this crystal is radioactive.", "Its two gaps alone don't show whether spin–orbit coupling has inverted the bands.", "r²SCAN+rVV10 can choose the wrong magnetic order, or give one to a crystal that really has none.", "The moment on Ce is the spin alone, without the orbital moment, which opposes the spin and is usually larger."], "values": {"formation_energy_eV_per_atom": -1.833, "energy_above_hull_meV_per_atom": 7, "cohesive_energy_eV_per_atom": 4.74, "band_gap_eV": 0.26, "gap_is_direct": false, "least_direct_gap_eV": 0.29, "density_g_per_cm3": 5.67, "volume_Å3_per_atom": 36.07, "magnetic_order": "ferromagnetic", "kind_of_order_is_decided_in_this_method": null, "net_moment_μB_per_formula_unit": 8.0, "formation_energy_with_spin_orbit_eV_per_atom": -1.807, "band_gap_with_spin_orbit_eV": 0.17, "dimensions_of_bonding": 3, "is_polar": false, "nearest_neighbours_Å": {"Ce–Se": 2.9, "Np–Se": 2.91, "Cs–Se": 3.62}, "neighbours": {"Cs": "6 Se at 3.62 Å", "Ce": "6 Se (2 at 2.90 and 4 at 2.91 Å) [CeSe₆ octahedron, angles 86 to 94°]", "Np": "6 Se at 2.91 Å [NpSe₆ octahedron, angles 86 to 94°]", "Se1": "1 Ce at 2.90 Å, 2 Np at 2.91 Å and 2 Cs at 3.62 Å", "Se2": "1 Ce at 2.91 Å, 2 Np at 2.91 Å and 2 Cs at 3.62 Å"}, "lowest_mixture_of_other_formulas": [{"formula": "CsCeSe2", "space_group": "R-3m", "share_of_atoms": 0.364, "formation_energy_eV_per_atom": -2.023, "structure_is_by_analogy": true}, {"formula": "CsNpSe2", "space_group": "P6_3/mmc", "share_of_atoms": 0.273, "formation_energy_eV_per_atom": -1.803, "structure_is_from": "Alexandria"}, {"formula": "Np3Se5", "space_group": "Pnma", "share_of_atoms": 0.182, "formation_energy_eV_per_atom": -1.8, "structure_is_from": "the Materials Project"}, {"formula": "CsNp2Se5", "space_group": "Cmcm", "share_of_atoms": 0.182, "formation_energy_eV_per_atom": -1.565, "structure_is_by_analogy": true}], "energy_above_that_mixture_meV_per_atom": 7}, "structure": {"cell": {"a": 7.36, "b": 12.748, "c": 8.806, "beta": 106.15}, "sites": [["Cs", "4g", 0, 0.167, 0], ["Ce", "2c", 0, 0, 0.5], ["Np", "4h", 0, 0.3337, 0.5], ["Se", "4i", 0.2706, 0, 0.3147], ["Se", "8j", 0.2278, 0.1665, 0.685]], "relaxed_in": "r²SCAN+rVV10", "before_relaxation": {"source": "a calculated one from the Alexandria database", "space_group": "C2/m", "cell": {"a": 7.376, "b": 12.817, "c": 8.896, "beta": 105.86}, "sites": [["Cs", "4g", 0, 0.1656, 0], ["Ce", "2c", 0, 0, 0.5], ["Np", "4h", 0, 0.3338, 0.5], ["Se", "4i", 0.28, 0, 0.3185], ["Se", "8j", 0.2288, 0.1704, 0.6808]]}}, "notes_on_the_results": {"notes": ["Through its 6 Se, Ce shares edges with 6 Np. Through its 6 Se, Np shares edges with 3 Ce and 3 Np. That count leaves out Cs.", "The band gap is indirect, from a point near k = (0.68, 0, −0.21) to the zone-boundary point k = (0, 1, 0). Both edges of the gap belong to the majority spin. The least direct gap within one spin lies at the zone-boundary point k = (0, 1, 0). r²SCAN puts the filled 5f levels of neptunium too high and the empty ones too low, so the real gap may be much wider than r²SCAN's. Here k is in the reciprocal axes of the conventional cell.", "A run with spin–orbit coupling can settle in several states, so it was started both afresh and from the saved density of a run without the coupling. The start from the density gives the values with the coupling, since it ended 15 meV per Ce or Np atom below the fresh start, which had no gap, or one under 0.05 eV. These starts can't rule out a still lower state. Each run that read the density was on the DFT code, and its time includes a repeat of the run that saved it."]}, "run_times": {"relaxation_and_ground_state": ["The learned potential PET-OMat, first guess at the structure, which DFT may not use (11 atoms): 8 s on 4 vCPUs (AMD EPYC).", "r²SCAN+rVV10 single point, 7 runs (11 atoms, spin-polarised): from 1.9 min (32 k-points, light settings) to 6.8 min (30 k-points, light settings) on 4 vCPUs (Intel Xeon), summing to 24 min.", "r²SCAN+rVV10 single point, 16 runs (spin-polarised): from 50 s (11 atoms, 48 k-points, light settings) to 18 min (22 atoms, 18 k-points, light settings) on 16 vCPUs, summing to 65 min.", "r²SCAN+rVV10 relaxation, 7 runs (spin-polarised): from 4.3 min (11 atoms, 100 k-points, 4 steps) to 15 min (22 atoms, 50 k-points, 7 steps) on 16 vCPUs, summing to 51 min.", "r²SCAN+rVV10 relaxation (22 atoms, 120 k-points, spin-polarised, 6 steps): 90 min on 32 vCPUs (Intel Xeon).", "r²SCAN+rVV10 relaxation, with its SCF unconverged (22 atoms, 120 k-points, spin-polarised): 10 min on 16 vCPUs (AMD EPYC).", "r²SCAN+rVV10 single point with band energies, 3 runs (11 atoms, spin-polarised): from 2.0 min (30 k-points, bands at 15 k-points) to 16 min (240 k-points, bands at 56 k-points) on 16 vCPUs (Intel Xeon), summing to 30 min.", "r²SCAN+rVV10+SOC single point with band energies, with its SCF unconverged (11 atoms, 30 k-points, bands at 15 k-points): 6.6 min on 16 vCPUs (AMD EPYC).", "r²SCAN+rVV10+SOC single point with band energies, 3 runs (11 atoms, 30 k-points): from 16 min (bands at 15 k-points) to 31 min (with a search for the band edges over many further k-points) on 16 vCPUs (Intel Xeon), summing to 64 min.", "Together these used 110 vCPU-hours."]}}